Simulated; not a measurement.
{"formula": "C26H18Cl6FeN10S2", "space_group": "P-1", "property": "effective masses", "method": {"name": "r²SCAN+rVV10 without spin–orbit coupling or phonons, as the bare bands' conductivity masses, averaged over each edge's carriers at 300 K", "program": "The DFT code and BoltzTraP2 26.3.1"}, "notes": ["A carrier's mass is the harmonic mean over directions.", "The distance to the next band is the least at one k-point, among the states within 0.1 eV of the edge.", "A density-of-states mass gives the effective density of states at 300 K, and can lie under the conductivity mass where a band isn't parabolic.", "Values are capped at 50 mₑ. A heavier mass is only rough, and the interpolation's noise can make it far too light.", "Coordinates of k are in the reciprocal axes of the conventional cell."], "caution": "Some of these results are doubtful; see the notes after them.", "structure": {"cell": {"a": 8.327, "b": 8.174, "c": 11.272, "alpha": 87.06, "beta": 83.21, "gamma": 75.42}, "sites": [["Fe", "1a", 0, 0, 0], ["C", "2i", 0.0945, 0.2549, 0.8112], ["C", "2i", 0.0857, 0.1555, 0.213], ["C", "2i", 0.1881, 0.1705, 0.2983], ["C", "2i", 0.2483, 0.4511, 0.0851], ["C", "2i", 0.2927, 0.7629, 0.5514], ["C", "2i", 0.3089, 0.5143, 0.1805], ["C", "2i", 0.2957, 0.9511, 0.1152], ["C", "2i", 0.3521, 0.3315, 0.0117], ["C", "2i", 0.3369, 0.8427, 0.0145], ["C", "2i", 0.3495, 0.0691, 0.2917], ["C", "2i", 0.4047, 0.9579, 0.1984], ["C", "2i", 0.4709, 0.4552, 0.2029], ["C", "2i", 0.481, 0.7284, 0.9655], ["N", "2i", 0.0609, 0.1673, 0.8913], ["N", "2i", 0.1361, 0.0475, 0.123], ["N", "2i", 0.2131, 0.8425, 0.947], ["N", "2i", 0.2653, 0.7365, 0.8587], ["N", "2i", 0.4281, 0.6662, 0.8696], ["H", "2i", -0.0403, 0.2334, 0.2156], ["H", "2i", 0.1186, 0.4989, 0.0702], ["H", "2i", 0.1401, 0.2613, 0.3685], ["H", "2i", 0.2271, 0.6101, 0.2373], ["H", "2i", 0.292, 0.6838, 0.6318], ["H", "2i", 0.3067, 0.283, 0.9383], ["H", "2i", 0.4313, 0.0757, 0.3581], ["H", "2i", 0.47, 0.1234, 0.809], ["H", "2i", 0.528, 0.4997, 0.2721], ["S", "2i", 0.1381, 0.3805, 0.7022], ["Cl", "2i", 0.1512, 0.7141, 0.4614], ["Cl", "2i", 0.2306, 0.9761, 0.5951], ["Cl", "2i", 0.4991, 0.7169, 0.4759]], "relaxed_in": "r²SCAN+rVV10", "starting_structure": "a measured one from the Crystallography Open Database"}, "values": {"electron_mass_mₑ": 3.5, "electron_masses_by_direction_mₑ": {"at 3° from [1−10]": 1.6, "at 4° from [110]": 4.9, "normal to the ab plane": "over 50"}, "electron_density_of_states_mass_mₑ": 4.1, "effective_density_of_conduction_states_at_300_K_per_cm3": 2.1e+20, "conduction_bottom_at": "zone-boundary point k = (0.5, 0, 0.5)", "distance_to_the_next_conduction_band_eV": 0.28, "hole_mass_mₑ": 46, "hole_masses_by_direction_mₑ": {"at 5° from a": 20, "at 17° from [01−1]": "over 50", "at 11° from [011]": "over 50"}, "hole_density_of_states_mass_mₑ": 13, "effective_density_of_valence_states_at_300_K_per_cm3": 1.1e+21, "valence_top_at": "zone-boundary point k = (0.5, 0, 0)", "distance_to_the_next_valence_band_eV": 0.16}, "ground_state": {"method": "r²SCAN+rVV10", "program": "dft", "energy_above_hull_meV_per_atom": 353, "magnetic_order": "none"}, "notes_on_the_results": {"notes": ["Electrons, whose edge lies at the zone-boundary point k = (0.5, 0, 0.5): 1.58 mₑ at 3° from [1−10], 4.92 at 4° from [110] and 71 normal to the ab plane, with a harmonic mean of 3.53. Their density-of-states mass, with all bands and valleys, is 4.12 mₑ. At the edge's own wavevector, the next band lies 0.58 eV higher. Among the states within 0.1 eV of the edge, that vertical distance falls to about 0.28 eV.", "The valence band comes within 0.02 eV of its top at the zone-boundary point k = (0.5, 0, 0.5) too.", "Holes, whose edge lies at the zone-boundary point k = (0.5, 0, 0): 20.0 mₑ at 5° from a, 94 at 17° from [01−1] and 230 at 11° from [011], with a harmonic mean of 46.2. Their band comes within 0.02 eV of that edge at the zone-boundary point k = (0.5, 0, 0.5), where the gap counts as direct. Their density-of-states mass, with all bands and valleys, is 12.8 mₑ. At the edge's own wavevector, the next band lies 0.25 eV lower. Among the states within 0.1 eV of the edge, that vertical distance falls to about 0.16 eV.", "The gap of these bands, 1.39 eV, is well under HSE06's with spin–orbit coupling, 2.58, so their edges may be other states than the real ones, or have other shapes.", "The remaining notes are on the crystal's structure and ground state.", "The crystal's relaxation moved far from the starting structure.", "Its volume ends 10% smaller than in the measured structure from which it began. The calculation leaves out thermal and zero-point expansion.", "An atom of Fe has a shortest bond of 1.91 Å, against 2.11 in the starting structure. So it may have ended in a lower spin state than the real crystal's, and then the structure, moments and gap aren't the real one's.", "In our tests on crystals of molecules, so narrow a gap in r²SCAN+rVV10 was typically 40 to 50% narrower than HSE06's."], "on_the_method": {"known_error": "We have no test on crystals of molecules or on bands as narrow as its electrons' and holes', whose masses depend strongly on the functional, and whose real carriers often hop as small polarons."}}, "run_times": {"this_property": ["r²SCAN+rVV10 single point with band energies, 5 runs (63 atoms, 12 k-points): from 39 s (bands at 38 k-points) to 2.1 min (bands at 275 k-points) on 16 vCPUs, summing to 6.8 min.", "BoltzTraP2, band interpolation and Boltzmann transport (63 atoms, 4 bands, 557 irreducible k-points): 3 s on 4 vCPUs (AMD EPYC).", "Together these used 1.8 vCPU-hours."]}}